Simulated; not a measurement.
{"formula": "Rb2YNpTe4", "space_group": "P2/m", "property": "Bader charges", "method": {"name": "r²SCAN+rVV10, with Bader's analysis of the density", "program": "our DFT code", "known_error": "In our tests on over 100 crystals, our DFT code's and VASP's mean charges of an element differed by 0.01 e in the median, and by about 0.3 e at most, in perchlorates, where our DFT code's match a calculation with all the electrons."}, "notes": ["A Bader charge is not an oxidation state: in a salt it's usually smaller, and in an alloy it also counts how the atoms share the space.", "Our own script averages the atoms' charges, and gives any maximum of the density on a bond between two like atoms of a non-metal or metalloid to those atoms.", "The values leave out spin–orbit coupling.", "The remaining notes are on the crystal's structure and ground state.", "A partly filled 5f shell has several states in r²SCAN, and a calculation can end in one that is up to 0.1 eV per atom above the lowest, with another gap and another ranking of the magnetic orders.", "The ground state's moments on neptunium are the spins alone, without the orbital moments that spin–orbit coupling brings. The real moments on neptunium, and their order, may be quite different, or they may vanish.", "With moments on an open 5f shell, the gap in r²SCAN+rVV10 was typically one to two thirds of HSE06's in our tests, both without spin–orbit coupling, which may narrow them.", "With spin–orbit coupling a gap in r²SCAN+rVV10 is usually too narrow, so it needn't be nearer the real one than the gap without.", "r²SCAN+rVV10 can choose the wrong magnetic order, or give one to a crystal that really has none."], "caution": "The crystal's structure or ground state is in some doubt; see the notes after the results.", "structure": {"cell": {"a": 7.876, "b": 4.555, "c": 8.838, "beta": 107.38}, "sites": [["Rb", "1a", 0, 0, 0], ["Rb", "1e", 0.5, 0.5, 0], ["Y", "1f", 0, 0.5, 0.5], ["Np", "1g", 0.5, 0, 0.5], ["Te", "2m", 0.229, 0, 0.7033], ["Te", "2n", 0.2594, 0.5, 0.2948]], "relaxed_in": "r²SCAN+rVV10", "starting_structure": "a calculated one from the Alexandria database"}, "values": {"mean_charges_e": {"Rb": 0.78, "Y": 1.89, "Np": 1.69, "Te": -1.28}, "mean_basin_volumes_Å3": {"Rb": 29.8, "Y": 16.9, "Np": 24.0, "Te": 50.5}}, "ground_state": {"method": "r²SCAN+rVV10", "program": "our DFT code", "energy_above_hull_meV_per_atom": 3, "magnetic_order": "antiferromagnetic", "kind_of_order_is_decided_in_this_method": false}, "notes_on_the_results": {"notes": ["The remaining notes are on the crystal's structure and ground state.", "Its orders lie further apart than couplings of spins could put them, mostly by their fillings of the 5f orbitals, so the order is in doubt."]}, "run_times": {"this_property": ["Our DFT code, r²SCAN+rVV10 single point with Bader charges (16 atoms, 4×4×4 k-mesh, spin-polarised): 2.4 min on 16 vCPUs (Intel Xeon)."]}}